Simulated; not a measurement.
{"formula": "Zr3CoNi2Al3", "space_group": "P-62m", "property": "relaxed structure and formation energy", "method": {"name": "r²SCAN", "program": "dft", "known_error": "On alloys and other crystals with few anions or none in our tests, it missed measured formation enthalpies by 0.05 eV per atom and volumes by 1.5% on average. Its competing phases and elements may have used any of our builds. Put on one zero, their energies agreed within 0.13 meV per atom in nine of ten, but about one magnetic run in fifty ended in another state."}, "notes": ["A learned potential took the relaxation's first steps, and DFT finished it. No distortion of lower symmetry was looked for, except any that an order of spins or orbitals brings, so the crystal may be unstable against one.", "The hull is built from a list of measured and predicted phases of these elements, in the same method. Most of those were relaxed by a learned potential and then loosely by DFT, which in a few left the potential's cell as it was.", "In our tests the cohesive energies of 22 transition metals missed by 0.4 eV per atom on average, and a compound carries its elements' errors in proportion.", "The states at the Fermi level are averaged over about 0.1 eV.", "Our list of phases has no other structure of this formula, so none was compared.", "r²SCAN puts the magnetic metals Cr, Fe and Co too low in energy beside many of their compounds, so one that has been made can seem unstable, most of all where that element is among its competing phases. In our tests, the formation energies of CoSb, Co₂P, Zr₂Co, HfCo₂, FeGe, FeSi and Cr₃Si lay about 0.1 to 0.2 eV per atom above measured ones, but those of Pt's alloys with Cr or Fe (CrPt₃, FePt, FePt₃ and Fe₃Pt) lay about as far below."], "values": {"formation_energy_eV_per_atom": -0.604, "energy_above_hull_meV_per_atom": 29, "cohesive_energy_eV_per_atom": 5.26, "band_gap_eV": 0.0, "states_at_fermi_level_per_eV_per_atom": 0.64, "unenhanced_sommerfeld_coefficient_mJ_per_K2_per_mol_of_atoms": 1.5, "density_g_per_cm3": 6.21, "volume_Å3_per_atom": 15.77, "magnetic_order": "none", "dimensions_of_bonding": 3, "is_polar": false, "nearest_neighbours_Å": {"Co–Al": 2.44, "Ni–Al": 2.61, "Zr–Ni": 2.72}, "neighbours": {"Zr": "4 Ni at 2.72 Å, 1 Co at 2.78 Å, 6 Al (2 at 2.94 and 4 at 3.00 Å) and 6 Zr (2 at 3.54 and 4 at 3.56 Å)", "Co": "6 Al at 2.44 Å and 3 Zr at 2.78 Å", "Ni": "3 Al at 2.61 Å and 6 Zr at 2.72 Å", "Al": "2 Co at 2.44 Å, 2 Ni at 2.61 Å, 2 Al at 2.90 Å and 6 Zr (2 at 2.94 and 4 at 3.00 Å)"}, "shortest_distances_of_other_pairs_Å": {"Co–Co": 3.54, "Ni–Ni": 3.54}, "lowest_mixture_of_other_formulas": [{"formula": "ZrNiAl", "space_group": "P-62m", "share_of_atoms": 0.5, "formation_energy_eV_per_atom": -0.677, "structure_is_from": "the Materials Project"}, {"formula": "Zr3Co2NiAl3", "space_group": "P-62m", "share_of_atoms": 0.5, "formation_energy_eV_per_atom": -0.588, "structure_is_from": "OQMD"}], "energy_above_that_mixture_meV_per_atom": 29}, "structure": {"cell": {"a": 6.799, "c": 3.544}, "sites": [["Zr", "3f", 0.4091, 0, 0], ["Co", "1a", 0, 0, 0], ["Ni", "2d", "1/3", "2/3", 0.5], ["Al", "3g", 0.754, 0, 0.5]], "relaxed_in": "r²SCAN", "before_relaxation": {"source": "a calculated one from the Open Quantum Materials Database", "space_group": "P-62m", "cell": {"a": 6.861, "c": 3.534}, "sites": [["Zr", "3f", 0.4078, 0, 0], ["Co", "1a", 0, 0, 0], ["Ni", "2d", "1/3", "2/3", 0.5], ["Al", "3g", 0.7512, 0, 0.5]]}}, "notes_on_the_results": {"notes": ["The formation energy is relative to ω-Zr (lower in r²SCAN than its usual form), ferromagnetic fcc Co (lower in r²SCAN than its usual form), ferromagnetic fcc Ni and fcc Al.", "No lower state came from starting with parallel or opposed spins."]}, "run_times": {"relaxation_and_ground_state": ["The learned potential PET-OMat, first guess at the structure, which DFT may not use (9 atoms): 8 s on 4 vCPUs (Intel Xeon).", "r²SCAN single point, 8 runs: from 16 s (9 atoms, 270 k-points, light settings) to 55 s (18 atoms, 135 k-points, spin-polarised, light settings) on 4 vCPUs (Intel Xeon), summing to 3.9 min.", "r²SCAN single point, 2 runs (18 atoms, 180 k-points, spin-polarised, light settings): 23 to 29 s each on 16 vCPUs.", "r²SCAN relaxation (9 atoms, 396 k-points, 5 steps): 30 s on 4 vCPUs (Intel Xeon).", "r²SCAN single point with band energies (9 atoms, 396 k-points, bands at 158 k-points): 8 s on 16 vCPUs (AMD EPYC).", "Together these used 34 vCPU-minutes."]}}